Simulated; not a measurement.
{"formula": "YHf2NiCu2Al3", "space_group": "Amm2", "property": "Bader charges", "method": {"name": "r²SCAN, with Bader's analysis of the density", "program": "our DFT code", "known_error": "In our tests on over 100 crystals, our DFT code's and VASP's mean charges of an element differed by 0.01 e in the median, and by about 0.3 e at most, in perchlorates, where our DFT code's match a calculation with all the electrons."}, "notes": ["Sites are numbered by element in the order of the structure's list, and are given only where an element's atoms differ by 0.05 e or more.", "A Bader charge is not an oxidation state: in a salt it's usually smaller, and in an alloy it also counts how the atoms share the space.", "Our own script averages the atoms' charges, and gives any maximum of the density on a bond between two like atoms of a non-metal or metalloid to those atoms.", "Electrons between the atoms, as in an electride, count as an atom's unless the density has a maximum there.", "The values leave out spin–orbit coupling."], "structure": {"cell": {"a": 4.025, "b": 11.439, "c": 6.544}, "sites": [["Y", "2a", 0, 0, 0], ["Hf", "4d", 0, 0.2045, 0.3844], ["Ni", "2a", 0, 0, 0.5709], ["Cu", "4e", 0.5, 0.1724, 0.09], ["Al", "2b", 0.5, 0, 0.3497], ["Al", "4e", 0.5, 0.1223, 0.7032]], "relaxed_in": "r²SCAN", "starting_structure": "a calculated one from the Open Quantum Materials Database"}, "values": {"mean_charges_e": {"Y": 1.59, "Hf": 1.44, "Ni": -2.88, "Cu": -2.07, "Al": 0.85}, "charges_of_unlike_sites_e": {"Al1": 0.96, "Al2": 0.8}, "mean_basin_volumes_Å3": {"Y": 14.7, "Hf": 15.6, "Ni": 24.4, "Cu": 22.3, "Al": 11.9}}, "ground_state": {"method": "r²SCAN", "program": "our DFT code", "energy_above_hull_meV_per_atom": 40, "magnetic_order": "none"}, "run_times": {"this_property": ["Our DFT code, r²SCAN single point with Bader charges (9 atoms, 648 k-points): 72 s on 4 vCPUs (AMD EPYC)."]}}